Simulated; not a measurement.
{"material": "PbSnO₃/NaNbO₃ on GdScO₃(001)", "family": "junctions of perovskite oxides", "design": {"substrate": "GdScO3", "face": "001", "first": "PbSnO3", "second": "NaNbO3"}, "junction": "PbSnO₃/NaNbO₃ on GdScO₃(001)", "structure": "perovskite", "substrate": "GdScO₃", "face": "(001)", "method": {"program": "dft", "version": "0.2.0 for most permittivities and relaxations of superlattices", "settings": "PAW at 520 eV. Each layer is relaxed in r²SCAN as a strained bulk crystal. Its band edges are those of a dielectric-dependent hybrid, which is PBE0 with its share of exact exchange set once to the inverse of the layer's electronic permittivity in r²SCAN. r²SCAN adds the shifts from a finer k-mesh and from spin–orbit coupling. The potentials at the atoms of an r²SCAN superlattice line up the two layers, whose middles are held while the interfaces relax, and the barriers are the mean of its two interfaces'."}, "check_against_measurements": {"summary": "The barrier for holes was compared with five measured junctions (Schafranek et al., 2011; Treske et al., 2015; Baniecki et al., 2017; Kim et al., 2019; Hoffmann et al., 2026), which are too few for a verdict. Two of the five are photoemission values that their authors think 0.3 and 0.4 eV too small, and two more junctions were left out since laboratories disagree. Its mean error was 0.58 eV in a value, more than the measured values' mean size of 0.34 eV, and 0.43 eV in a change between two junctions, which beats predicting no change (0.73 eV) only through one of the five. Two barriers calculated as 1.1 eV were measured as 0.16 and 0.30 eV, and one calculated as −0.54 eV as 0.15 eV. HSE06, which hadn't been chosen beforehand, did better on the same five, with 0.37 eV in a value and 0.16 eV in a change. The barrier for electrons did worse than predicting no change, with a mean error of 1.2 eV on six junctions, whose values were derived from valence offsets and gaps, or from tunnelling fits that their authors call underestimates (Kim et al., 2017 and 2019; Cho et al., 2021). Alloys and the gaps are unchecked.", "properties": {"barrier for holes": {"bar": "missed, with too few cases, an error in a change of 0.43 eV, against a bar of 0.35 and 0.73 for predicting no change, and an error in a value of 0.58 eV, against a bar of 0.17", "least_change_taken_as_resolved": "0.75 eV"}}, "failed": {"barrier for electrons": "an error in a change of 0.83 eV, against a bar of 0.13 and 0.27 for predicting no change"}}, "warnings": "An alloy is one small ordered cell, the interfaces are undoped, and the atoms don't vibrate. Whether a layer could be grown, or would relax its strain, separate or take another structure, is untested. Each bulk layer keeps a centre of inversion, so a ferroelectric is calculated unpolarised. The superlattice's free planes can polarise. In five junctions with a titanate, barring their moves in the plane changed the r²SCAN line-up by up to 0.05 eV. Relaxed in the DFT code's r²SCAN, eleven alloys' lattice constants lay from 0.1% below to 0.8% above the interpolated ones, so an alloy's strains can be out by that much. Two B cations in equal amounts are in rock-salt order, whose gap may be far from a random alloy's. The layers share an AO plane at one interface and a BO₂ plane at the other, and the barriers are the mean of the two. Those planes leave no charge even where the cations' valences differ, so any electron gas is left out.", "definitions": "The barrier for electrons is the second layer's conduction edge less the first's, and that for holes is the first's valence edge less the second's. Of the four methods, the last is the result, and the only one that the check against measurements speaks of. The substrate only sets the lattice in the plane. Strain is positive under tension, against a lattice that in an alloy is interpolated linearly between calculated ones.", "barriers_from_the_first_layer_into_the_second_eV": {"r²SCAN": {"electrons": -0.562, "holes": 0.367}, "HSE06": {"electrons": -0.498, "holes": 0.537}, "dielectric-dependent hybrid": {"electrons": -0.449, "holes": 0.487}, "that hybrid with spin–orbit coupling": {"electrons": -0.44, "holes": 0.48}}, "calculated_alignment": "staggered (type II)", "layers": [{"material": "PbSnO₃", "is_an_ordered_model_of_an_alloy": false, "strains_along_the_cell_vectors_in_the_plane_percent": [-2.74, -2.74], "principal_strains_in_the_plane_percent": [-2.74, -2.74], "strain_along_the_growth_percent": 3.21, "mean_bonds_A": {"Sn–O": 2.054}, "mean_B_O_B_angles_degrees": {"in the plane": 155.8, "across the plane": 169.5}, "electronic_permittivity_r2scan": 5.58, "share_of_exact_exchange": 0.179, "orbitals_of_the_edges_r2scan": {"valence": {"O 2p": 0.744, "Pb 6s": 0.234, "Pb 6p": 0.011}, "conduction": {"O 2s": 0.137, "O 2p": 0.238, "Sn 5s": 0.583, "Pb 6s": 0.04}}, "gap_eV": {"r²SCAN": 2.428, "HSE06": 3.092, "dielectric-dependent hybrid": 3.237, "that hybrid with spin–orbit coupling": 3.22}, "structure_before_relaxing_A": {"symbols": ["O", "O", "O", "O", "O", "O", "O", "O", "O", "O", "O", "O", "Sn", "Sn", "Sn", "Sn", "Pb", "Pb", "Pb", "Pb"], "cell": [[5.601, 0.0, 0.0], [0.0, 5.601, 0.0], [0.0, 0.0, 8.281074]], "positions": [[1.260225, 1.540275, -0.207038], [4.060725, 1.260225, 0.207038], [1.540275, 4.340775, -0.207038], [4.340775, 4.060725, 0.207038], [0.280034, 0.0, 2.070269], [2.520466, 2.8005, 2.070269], [1.540275, 1.260225, 4.347575], [4.340775, 1.540275, 3.933499], [1.260225, 4.060725, 4.347575], [4.060725, 4.340775, 3.933499], [-0.280034, 0.0, 6.210806], [3.080534, 2.8005, 6.210806], [0.0, 0.0, 0.0], [2.8005, 2.8005, 0.0], [0.0, 0.0, 4.140537], [2.8005, 2.8005, 4.140537], [2.8005, 0.0, 2.070269], [0.0, 2.8005, 2.070269], [2.8005, 0.0, 6.210806], [0.0, 2.8005, 6.210806]]}, "structure_after_relaxing_A": {"symbols": ["O", "O", "O", "O", "O", "O", "O", "O", "O", "O", "O", "O", "Sn", "Sn", "Sn", "Sn", "Pb", "Pb", "Pb", "Pb"], "cell": [[5.601, 0.0, 0.0], [0.0, 5.601, 0.0], [0.0, -0.064271, 8.405612]], "positions": [[1.105757, 1.629184, 8.32175], [3.906257, 1.107045, 0.083861], [1.694743, 4.429684, 8.32175], [4.495243, 3.907545, 0.083861], [0.193651, -0.016068, 2.101403], [2.606849, 2.784432, 2.101403], [1.694743, 1.07491, 4.286667], [4.495243, 1.661319, 4.118944], [1.105757, 3.87541, 4.286667], [3.906257, 4.461819, 4.118944], [5.407349, -0.048203, 6.304209], [2.994151, 2.752297, 6.304209], [-0.0, 0.0, 0.0], [2.8005, 2.8005, 0.0], [0.0, -0.032135, 4.202806], [2.8005, 2.768365, 4.202806], [2.74129, -0.016068, 2.101403], [0.05921, 2.784432, 2.101403], [2.85971, -0.048203, 6.304209], [-0.05921, 2.752297, 6.304209]]}}, {"material": "NaNbO₃", "is_an_ordered_model_of_an_alloy": false, "strains_along_the_cell_vectors_in_the_plane_percent": [1.98, 1.98], "principal_strains_in_the_plane_percent": [1.98, 1.98], "strain_along_the_growth_percent": -0.49, "mean_bonds_A": {"Nb–O": 1.994}, "mean_B_O_B_angles_degrees": {"in the plane": 162.3, "across the plane": 156.3}, "electronic_permittivity_r2scan": 5.6, "share_of_exact_exchange": 0.179, "orbitals_of_the_edges_r2scan": {"valence": {"O 2p": 0.998}, "conduction": {"Nb 4d": 0.995}}, "gap_eV": {"r²SCAN": 2.233, "HSE06": 3.131, "dielectric-dependent hybrid": 3.275, "that hybrid with spin–orbit coupling": 3.26}, "structure_before_relaxing_A": {"symbols": ["O", "O", "O", "O", "O", "O", "O", "O", "O", "O", "O", "O", "Nb", "Nb", "Nb", "Nb", "Na", "Na", "Na", "Na"], "cell": [[5.601, 0.0, 0.0], [0.0, 5.601, 0.0], [0.0, 0.0, 7.675953]], "positions": [[1.260225, 1.540275, -0.191895], [4.060725, 1.260225, 0.191895], [1.540275, 4.340775, -0.191895], [4.340775, 4.060725, 0.191895], [0.280055, 0.0, 1.918988], [2.520445, 2.8005, 1.918988], [1.260225, 1.540275, 4.029872], [4.060725, 1.260225, 3.646081], [1.540275, 4.340775, 4.029872], [4.340775, 4.060725, 3.646081], [-0.280055, 0.0, 5.756964], [3.080555, 2.8005, 5.756964], [0.0, 0.0, 0.0], [2.8005, 2.8005, 0.0], [0.0, 0.0, 3.837976], [2.8005, 2.8005, 3.837976], [2.8005, 0.0, 1.918988], [0.0, 2.8005, 1.918988], [2.8005, 0.0, 5.756964], [0.0, 2.8005, 5.756964]]}, "structure_after_relaxing_A": {"symbols": ["O", "O", "O", "O", "O", "O", "O", "O", "O", "O", "O", "O", "Nb", "Nb", "Nb", "Nb", "Na", "Na", "Na", "Na"], "cell": [[5.601, 0.0, 0.0], [0.0, 5.601, 0.0], [0.0, 0.0, 7.728779]], "positions": [[1.31244, 1.486908, 7.445502], [4.11294, 1.313592, 0.283277], [1.48806, 4.287408, 7.445502], [4.28856, 4.114092, 0.283277], [0.403449, 0.038253, 1.932195], [2.397051, 2.838753, 1.932195], [1.31244, 1.486908, 4.147667], [4.11294, 1.313592, 3.581113], [1.48806, 4.287408, 4.147667], [4.28856, 4.114092, 3.581113], [5.197551, -0.038253, 5.796585], [3.203949, 2.762247, 5.796585], [0.0, -0.0, 0.0], [2.8005, 2.8005, 0.0], [-0.0, -0.0, 3.86439], [2.8005, 2.8005, 3.86439], [2.843556, -0.07244, 1.932195], [-0.043056, 2.72806, 1.932195], [2.757444, 0.07244, 5.796585], [0.043056, 2.87294, 5.796585]]}}], "superlattice": {"thicknesses_A": {"NaNbO₃": 21.3, "PbSnO₃": 27.3}, "atoms_held": [1, 3, 6, 8, 11, 14, 17, 20, 23, 26, 29, 31, 34, 36, 39, 42, 45, 48, 51, 53, 56, 59, 63, 66, 70, 73, 76, 79, 82, 85, 89, 92, 95, 98, 102, 105, 108, 111, 115, 118], "structure_before_relaxing_A": {"symbols": ["O", "O", "O", "O", "O", "O", "O", "O", "O", "O", "O", "O", "O", "O", "O", "O", "O", "O", "O", "O", "O", "O", "O", "O", "O", "O", "O", "O", "O", "O", "O", "O", "O", "Nb", "Nb", "Nb", "Nb", "Nb", "Nb", "Nb", "Nb", "Nb", "Nb", "Nb", "Na", "Na", "Na", "Na", "Na", "Na", "Na", "Na", "Na", "Na", "Na", "O", "O", "O", "O", "O", "O", "O", "O", "O", "O", "O", "O", "O", "O", "O", "O", "O", "O", "O", "O", "O", "O", "O", "O", "O", "O", "O", "O", "O", "O", "O", "O", "O", "O", "O", "O", "O", "O", "O", "Sn", "Sn", "Sn", "Sn", "Sn", "Sn", "Sn", "Sn", "Sn", "Sn", "Sn", "Sn", "Sn", "Pb", "Pb", "Pb", "Pb", "Pb", "Pb", "Pb", "Pb", "Pb", "Pb", "Pb", "Pb", "Pb"], "cell": [[5.601, 0.0, 0.0], [0.0, 5.601, 0.0], [0.0, -0.208881, 48.572381]], "positions": [[1.31244, 1.278027, 48.289104], [1.31244, 1.486908, 7.445502], [1.31244, 1.486908, 15.174281], [4.11294, 1.313592, 8.012056], [4.11294, 1.313592, 15.740835], [1.48806, 4.078527, 48.289104], [1.48806, 4.287408, 7.445502], [1.48806, 4.287408, 15.174281], [4.28856, 4.114092, 8.012056], [4.28856, 4.114092, 15.740835], [0.403449, 0.038253, 1.932195], [0.403449, 0.038253, 9.660974], [0.403449, 0.038253, 17.389753], [2.397051, 2.838753, 1.932195], [2.397051, 2.838753, 9.660974], [2.397051, 2.838753, 17.389753], [1.31244, 1.486908, 4.147667], [1.31244, 1.486908, 11.876446], [1.31244, 1.486908, 19.605225], [4.11294, 1.313592, 3.581113], [4.11294, 1.313592, 11.309892], [4.11294, 1.313592, 19.038671], [1.48806, 4.287408, 4.147667], [1.48806, 4.287408, 11.876446], [1.48806, 4.287408, 19.605225], [4.28856, 4.114092, 3.581113], [4.28856, 4.114092, 11.309892], [4.28856, 4.114092, 19.038671], [5.197551, 5.562747, 5.796585], [5.197551, -0.038253, 13.525364], [3.203949, 2.762247, 5.796585], [3.203949, 2.762247, 13.525364], [3.203949, 2.762247, 21.254143], [-0.0, -0.0, -0.0], [-0.0, -0.0, 7.728779], [-0.0, -0.0, 15.457558], [2.8005, 2.8005, 7.728779], [2.8005, 2.8005, 15.457558], [-0.0, -0.0, 3.86439], [-0.0, -0.0, 11.593169], [-0.0, -0.0, 19.321948], [2.8005, 2.8005, 3.86439], [2.8005, 2.8005, 11.593169], [2.8005, 2.8005, 19.321948], [2.843556, 5.52856, 1.932195], [2.843556, 5.52856, 9.660974], [2.843556, -0.07244, 17.389753], [5.557944, 2.72806, 1.932195], [5.557944, 2.72806, 9.660974], [5.557944, 2.72806, 17.389753], [2.757444, 0.07244, 5.796585], [2.757444, 0.07244, 13.525364], [0.043056, 2.87294, 5.796585], [0.043056, 2.87294, 13.525364], [0.043056, 2.87294, 21.254143], [1.105757, 1.677387, 23.271683], [1.105757, 1.613116, 31.677295], [1.105757, 1.548845, 40.082907], [3.906257, 1.090977, 23.439406], [3.906257, 1.026706, 31.845018], [3.906257, 0.962435, 40.25063], [3.906257, 1.107045, 0.083861], [1.694743, 4.477887, 23.271683], [1.694743, 4.413616, 31.677295], [1.694743, 4.349345, 40.082907], [4.495243, 3.891477, 23.439406], [4.495243, 3.827206, 31.845018], [4.495243, 3.762935, 40.25063], [4.495243, 3.907545, 0.083861], [0.193651, -0.032136, 25.456948], [0.193651, -0.096407, 33.86256], [0.193651, -0.160678, 42.268172], [2.606849, 2.768364, 25.456948], [2.606849, 2.704093, 33.86256], [2.606849, 2.639822, 42.268172], [1.694743, 1.058842, 27.642212], [1.694743, 0.994571, 36.047824], [1.694743, 0.9303, 44.453436], [4.495243, 1.645251, 27.474489], [4.495243, 1.58098, 35.880101], [4.495243, 1.516709, 44.285713], [1.105757, 3.859342, 27.642212], [1.105757, 3.795071, 36.047824], [1.105757, 3.7308, 44.453436], [3.906257, 4.445751, 27.474489], [3.906257, 4.38148, 35.880101], [3.906257, 4.317209, 44.285713], [5.407349, 0.0, 21.254142], [5.407349, -0.064271, 29.659754], [5.407349, -0.128542, 38.065366], [5.407349, -0.192813, 46.470978], [2.994151, 2.736229, 29.659754], [2.994151, 2.671958, 38.065366], [2.994151, 2.607687, 46.470978], [-0.0, -0.016068, 23.355545], [-0.0, -0.080339, 31.761157], [-0.0, -0.14461, 40.166769], [2.8005, 2.784432, 23.355545], [2.8005, 2.720161, 31.761157], [2.8005, 2.65589, 40.166769], [2.8005, 2.8005, 0.0], [-0.0, -0.048203, 27.558351], [-0.0, -0.112474, 35.963963], [-0.0, -0.176745, 44.369575], [2.8005, 2.752297, 27.558351], [2.8005, 2.688026, 35.963963], [2.8005, 2.623755, 44.369575], [2.74129, -0.032136, 25.456948], [2.74129, -0.096407, 33.86256], [2.74129, -0.160678, 42.268172], [0.05921, 2.768364, 25.456948], [0.05921, 2.704093, 33.86256], [0.05921, 2.639822, 42.268172], [2.85971, 0.0, 21.254142], [2.85971, -0.064271, 29.659754], [2.85971, -0.128542, 38.065366], [2.85971, -0.192813, 46.470978], [5.54179, 2.736229, 29.659754], [5.54179, 2.671958, 38.065366], [5.54179, 2.607687, 46.470978]]}, "structure_after_relaxing_A": {"symbols": ["O", "O", "O", "O", "O", "O", "O", "O", "O", "O", "O", "O", "O", "O", "O", "O", "O", "O", "O", "O", "O", "O", "O", "O", "O", "O", "O", "O", "O", "O", "O", "O", "O", "Nb", "Nb", "Nb", "Nb", "Nb", "Nb", "Nb", "Nb", "Nb", "Nb", "Nb", "Na", "Na", "Na", "Na", "Na", "Na", "Na", "Na", "Na", "Na", "Na", "O", "O", "O", "O", "O", "O", "O", "O", "O", "O", "O", "O", "O", "O", "O", "O", "O", "O", "O", "O", "O", "O", "O", "O", "O", "O", "O", "O", "O", "O", "O", "O", "O", "O", "O", "O", "O", "O", "O", "Sn", "Sn", "Sn", "Sn", "Sn", "Sn", "Sn", "Sn", "Sn", "Sn", "Sn", "Sn", "Sn", "Pb", "Pb", "Pb", "Pb", "Pb", "Pb", "Pb", "Pb", "Pb", "Pb", "Pb", "Pb", "Pb"], "cell": [[5.601, 0.0, 0.0], [0.0, 5.601, 0.0], [0.0, -0.208881, 48.572381]], "positions": [[1.190112, 1.337515, 48.312553], [1.31244, 1.486908, 7.445502], [1.241955, 1.57754, 15.156369], [4.11294, 1.313592, 8.012056], [4.024117, 1.212122, 15.706331], [1.556627, 4.191588, 48.29029], [1.48806, 4.287408, 7.445502], [1.585927, 4.374611, 15.222108], [4.28856, 4.114092, 8.012056], [4.401048, 4.022024, 15.745348], [0.351254, 0.05628, 1.911073], [0.403449, 0.038253, 9.660974], [0.354584, 0.169854, 17.389441], [2.462147, 2.882556, 1.965362], [2.397051, 2.838753, 9.660974], [2.473532, 2.793808, 17.38259], [1.231253, 1.579, 4.132282], [1.31244, 1.486908, 11.876446], [1.213719, 1.618429, 19.609353], [4.035152, 1.207001, 3.593059], [4.11294, 1.313592, 11.309892], [4.040657, 1.270488, 19.155239], [1.589027, 4.392306, 4.146221], [1.48806, 4.287408, 11.876446], [1.588988, 4.410761, 19.403781], [4.412137, 4.014083, 3.614206], [4.28856, 4.114092, 11.309892], [4.363499, 4.073106, 19.025517], [5.204735, 5.561143, 5.799935], [5.197551, -0.038253, 13.525364], [3.196846, 2.735555, 5.797936], [3.203949, 2.762247, 13.525364], [3.071093, 2.950096, 21.271799], [0.011038, -0.010259, 0.01803], [0.0, 0.0, 7.728779], [-0.173947, -0.033793, 15.487922], [2.8005, 2.8005, 7.728779], [2.634312, 2.800179, 15.420501], [-0.176846, -0.025957, 3.856876], [0.0, 0.0, 11.593169], [-0.087214, -0.091968, 19.299843], [2.623465, 2.831614, 3.882279], [2.8005, 2.8005, 11.593169], [2.68038, 2.738931, 19.344348], [2.735712, 5.51964, 1.938763], [2.843556, 5.52856, 9.660974], [2.710676, -0.124226, 17.380311], [5.522867, 2.666274, 1.926215], [5.557944, 2.72806, 9.660974], [5.453395, 2.600821, 17.400877], [2.706689, 0.134214, 5.817931], [2.757444, 0.07244, 13.525364], [-0.03377, 2.870992, 5.82425], [0.043056, 2.87294, 13.525364], [-0.101523, 2.813013, 21.400408], [1.128325, 1.651221, 23.086327], [1.105757, 1.613116, 31.677295], [1.107715, 1.549772, 40.097088], [3.895626, 1.086813, 23.410038], [3.906257, 1.026706, 31.845018], [3.912282, 0.967364, 40.26031], [4.025381, 1.153594, 0.13883], [1.689377, 4.48044, 23.315115], [1.694743, 4.413616, 31.677295], [1.696069, 4.349961, 40.067751], [4.458059, 3.921976, 23.572361], [4.495243, 3.827206, 31.845018], [4.496134, 3.765122, 40.245512], [4.445474, 4.003762, 0.100518], [0.202717, 0.111246, 25.452518], [0.193651, -0.096407, 33.86256], [0.200337, -0.221404, 42.273564], [2.596755, 2.619944, 25.453512], [2.606849, 2.704093, 33.86256], [2.605153, 2.698858, 42.268199], [1.697401, 1.056513, 27.702871], [1.694743, 0.994571, 36.047824], [1.695788, 0.933211, 44.461618], [4.499309, 1.6465, 27.50285], [4.495243, 1.58098, 35.880101], [4.500347, 1.52221, 44.243512], [1.109041, 3.859167, 27.588996], [1.105757, 3.795071, 36.047824], [1.116038, 3.739388, 44.497759], [3.92433, 4.429955, 27.435187], [3.906257, 4.38148, 35.880101], [3.899678, 4.325113, 44.282164], [5.401179, -0.167819, 21.265763], [5.42017, -0.142781, 29.657932], [5.407349, -0.128542, 38.065366], [5.379201, -0.186406, 46.472535], [2.990802, 2.808741, 29.657376], [2.994151, 2.671958, 38.065366], [3.048215, 2.547176, 46.457502], [-0.015903, -0.01574, 23.356337], [0.0, -0.080339, 31.761157], [0.003065, -0.142208, 40.168785], [2.799148, 2.783805, 23.354659], [2.8005, 2.720161, 31.761157], [2.801598, 2.656064, 40.166121], [2.793151, 2.792522, -0.028831], [0.006922, -0.045054, 27.554309], [0.0, -0.112474, 35.963963], [-0.006586, -0.171346, 44.378862], [2.799185, 2.746967, 27.554435], [2.8005, 2.688026, 35.963963], [2.809202, 2.625688, 44.365813], [2.75826, 0.005996, 25.451725], [2.74129, -0.096407, 33.86256], [2.744387, -0.183193, 42.271169], [0.04268, 2.727501, 25.461411], [0.05921, 2.704093, 33.86256], [0.057562, 2.673184, 42.259643], [2.740185, -0.017104, 21.421904], [2.861971, -0.098189, 29.666289], [2.85971, -0.128542, 38.065366], [2.838636, -0.154857, 46.455811], [5.547289, 2.773787, 29.649681], [5.54179, 2.671958, 38.065366], [5.566983, 2.62578, 46.47108]]}}, "run_times": ["r²SCAN relaxation of a strained layer in the DFT code, 4 runs (20 atoms): 40 to 65 s each on 16 vCPUs (AMD EPYC, Intel Xeon).", "r²SCAN bands and permittivity of a strained layer in the DFT code, 2 runs (20 atoms): 97 to 301 s each on 16 vCPUs (Intel Xeon).", "r²SCAN, HSE06, dielectric-dependent hybrid and spin–orbit levels of a strained layer in the DFT code, 2 runs (20 atoms): 204 to 227 s each on 16 vCPUs (AMD EPYC, Intel Xeon).", "r²SCAN relaxation of the superlattice (120 atoms): 344 s on 16 vCPUs (AMD EPYC)."]}